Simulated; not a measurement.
{"formula": "YSeF", "space_group": "P2_1/m", "property": "point defect", "of": {"defect": "interstitial F"}, "method": {"name": "HSE06 supercell at one k-point, with the atoms held where r²SCAN left them after a search in PBEsol, and corrected for its size", "program": "VASP 6.6.1, with our DFT code for the band gap and the permittivities, and pydefect 0.10.1 for the correction"}, "notes": ["Charges from +1 to −1 were calculated, in a supercell of 72 atoms whose images lie 10.0 Å apart. There, at one mean-value k-point, away from Γ, VASP relaxed nine defect structures with PBEsol, and then, with r²SCAN, the best at each charge that the defect held. A relaxation stops, often at its first step in the second functional, once it is predicted to gain under 4 meV more in the first or 8 meV in the second, and that gain is counted. One that runs out of steps may have up to 50 meV left. The size correction (after Kumagai and Oba) uses a static permittivity of 12.8 to 13.7 by axis.", "Only its likeliest places were calculated, so a lower one may have been missed. Only the nearest neighbours are listed, so longer bonds may be left out.", "The remaining notes are on the crystal's structure and ground state.", "The gap in r²SCAN is typically 20 to 30% too narrow, by our tests."], "caution": "Some of these results are doubtful; see the notes after them.", "values": {"host_band_gap_eV": 3.05, "stable_charges": [1, -1], "transition_levels": [{"charges": "+1/-1", "above_valence_band_eV": 0.85, "below_conduction_band_eV": 2.2}]}, "structure": {"cell": {"a": 9.982, "b": 4.086, "c": 13.033, "beta": 104.73}, "sites": [["Y", "2e", 0.0389, 0.25, 0.3799], ["Y", "2e", 0.377, 0.25, 0.8864], ["Y", "2e", 0.5443, 0.25, 0.3726], ["Y", "2e", 0.8831, 0.25, 0.8609], ["Se", "2e", 0.1602, 0.25, 0.9885], ["Se", "2e", 0.3289, 0.25, 0.4819], ["Se", "2e", 0.5868, 0.25, 0.7708], ["Se", "2e", 0.7579, 0.25, 0.2642], ["F", "2e", 0.0859, 0.25, 0.2062], ["F", "2e", 0.5503, 0.25, 0.0444], ["F", "2e", 0.9128, 0.25, 0.6935], ["F", "2e", 1.0189, 0.25, 0.5501]], "relaxed_in": "r²SCAN", "starting_structure": "a calculated one from the Materials Project"}, "ground_state": {"method": "r²SCAN", "program": "our DFT code", "energy_above_hull_meV_per_atom": 12, "magnetic_order": "none"}, "notes_on_the_results": {"notes": ["VASP then ran HSE06 on four of the defect's structures and on the perfect cell, with the atoms held. Those are the states that were stable in r²SCAN or might become so, and the hybrid hasn't tested any other charge. The valence-band top is the perfect cell's highest level, moved by r²SCAN's step from its k-point to the true top, and the gap of 3.1 eV is HSE06's by our DFT code.", "As the Fermi level rises through the gap, the defect's charge goes from +1 to −1. (+1/−1) lies 0.85 eV above the valence-band top and 2.20 eV below the conduction-band bottom. It takes more than one electron at once (negative U), and there the charge 0 lies 0.21 eV higher.", "Counting from the valence-band top, the study from r²SCAN's energies, in the same gap, has (+1/−1) at 0.72 eV.", "At a charge of −1, it has 3 Y at 2.31 to 2.35 Å and 4 Se at 2.72 to 2.81 Å. At a charge of +1, it has 2 Y at 2.26 to 2.34 Å and 1 Se at 2.56 Å, and one Se atom has moved 1.4 Å away from it.", "HSE06 often makes so wide a gap too narrow, by a few tenths of an eV or, in the widest, by over 2 eV, so levels may lie further from one edge or both than is given, and one just inside the true gap may be missed."], "on_the_method": {"known_error": "This sort of defect wasn't checked systematically, but donors' levels deeper than 0.1 eV were 0.3 eV from measured ones on average, and anion vacancies' 0.5 eV."}}, "run_times": {"this_property": ["Our DFT code, r²SCAN single point (24 atoms, 18 k-points): 19 s on 4 vCPUs (AMD EPYC).", "Our DFT code, HSE06 single point with band energies (24 atoms, 18 k-points, bands at 2 k-points): 4.5 min on 16 vCPUs (AMD EPYC).", "Our DFT code, r²SCAN single point with band energies (24 atoms, 36 k-points, bands at 4 k-points): 11 s on 16 vCPUs (AMD EPYC).", "Our DFT code, r²SCAN DFPT Γ-point phonons, permittivity and Born charges with their ground state (24 atoms, 36 k-points, further k-points of its own for the field's response): 3.0 min on 16 vCPUs (AMD EPYC).", "pydefect, finite-size charge corrections, 22 runs: 2 to 4 s each on 4 vCPUs, summing to 52 s.", "Its runs, timed or not, include those on the perfect crystal, and the semilocal search for the defect's structures."]}}